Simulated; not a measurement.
{"formula": "Y3Zn9In2", "space_group": "Immm", "property": "relaxed structure and formation energy", "method": {"name": "r²SCAN", "program": "dft", "known_error": "On alloys and other crystals with few anions or none in our tests, it missed measured formation enthalpies by 0.05 eV per atom and volumes by 1.5% on average. Its competing phases and elements may have used any of our builds. Put on one zero, their energies agreed within 0.13 meV per atom in nine of ten, but about one magnetic run in fifty ended in another state."}, "notes": ["A learned potential took the relaxation's first steps, and DFT finished it. No distortion of lower symmetry was looked for, except any that an order of spins or orbitals brings, so the crystal may be unstable against one.", "The hull is built from a list of measured and predicted phases of these elements, in the same method. Most of those were relaxed by a learned potential and then loosely by DFT, which in a few left the potential's cell as it was.", "In our tests the cohesive energies of 22 transition metals missed by 0.4 eV per atom on average, and a compound carries its elements' errors in proportion.", "The states at the Fermi level are averaged over about 0.1 eV.", "A label such as Y1 counts that element's sites, in the structure's order.", "The formation energy is relative to hcp Y (ferromagnetic in r²SCAN, unlike the real metal; the moments lower that metal by about 40 meV per Y atom), hcp Zn and tetragonal In.", "Our list of phases has no other structure of this formula, so none was compared."], "values": {"formation_energy_eV_per_atom": -0.386, "energy_above_hull_meV_per_atom": 42, "cohesive_energy_eV_per_atom": 2.56, "band_gap_eV": 0.0, "states_at_fermi_level_per_eV_per_atom": 0.37, "unenhanced_sommerfeld_coefficient_mJ_per_K2_per_mol_of_atoms": 0.86, "density_g_per_cm3": 6.84, "volume_Å3_per_atom": 18.8, "magnetic_order": "none", "dimensions_of_bonding": 3, "is_polar": false, "nearest_neighbours_Å": {"Zn–Zn": 2.47, "Zn–In": 2.66, "Y–Zn": 3.02}, "neighbours": {"Y1": "12 Zn (8 at 3.23 and 4 at 3.25 Å) and 4 In at 3.58 Å", "Y2": "12 Zn at 3.02 to 3.36 Å and 2 In at 3.23 Å", "Zn1": "4 In at 2.87 Å, 4 Zn at 2.93 Å and 4 Y at 3.36 Å [cuboctahedron]", "Zn2": "4 Zn (2 at 2.54, 1 at 2.58 and 1 at 2.93 Å), 2 In at 2.90 Å and 4 Y (2 at 3.12, 1 at 3.22 and 1 at 3.25 Å)", "Zn3": "4 Zn (1 at 2.47, 2 at 2.54 and 1 at 2.58 Å), 1 In at 2.66 Å and 4 Y (2 at 3.02 and 2 at 3.23 Å)", "In": "8 Zn (2 at 2.66, 2 at 2.87 and 4 at 2.90 Å) and 4 Y (2 at 3.23 and 2 at 3.58 Å)"}, "shortest_distances_of_other_pairs_Å": {"In–In": 3.84, "Y–Y": 3.84}, "lowest_mixture_of_other_formulas": [{"formula": "Y3Zn22", "space_group": "I4_1/amd", "share_of_atoms": 0.51, "formation_energy_eV_per_atom": -0.3, "structure_is_by_analogy": true}, {"formula": "YZnIn", "space_group": "P6_3mc", "share_of_atoms": 0.429, "formation_energy_eV_per_atom": -0.593, "structure_is_by_analogy": true}, {"formula": "YZn5", "space_group": "P6/mmm", "share_of_atoms": 0.061, "formation_energy_eV_per_atom": -0.345, "structure_is_from": "the Materials Project"}], "energy_above_that_mixture_meV_per_atom": 42}, "structure": {"cell": {"a": 4.268, "b": 9.586, "c": 12.87}, "sites": [["Y", "2a", 0, 0, 0], ["Y", "4i", 0, 0, 0.2985], ["Zn", "2d", 0.5, 0, 0.5], ["Zn", "8l", 0, 0.2718, 0.1513], ["Zn", "8l", 0, 0.3713, 0.3373], ["In", "4h", 0, 0.2003, 0.5]], "relaxed_in": "r²SCAN", "before_relaxation": {"source": "a calculated one from the Alexandria database", "space_group": "Immm", "cell": {"a": 4.329, "b": 9.695, "c": 12.925}, "sites": [["Y", "2a", 0, 0, 0], ["Y", "4i", 0, 0, 0.2981], ["Zn", "2d", 0.5, 0, 0.5], ["Zn", "8l", 0, 0.2727, 0.15], ["Zn", "8l", 0, 0.3716, 0.3372], ["In", "4h", 0, 0.1991, 0.5]]}}, "notes_on_the_results": {"notes": ["No lower state came from starting with parallel spins."]}, "run_times": {"relaxation_and_ground_state": ["The learned potential PET-MAD, first guess at the structure, which DFT may not use (14 atoms): 16 s on 4 vCPUs (AMD EPYC).", "r²SCAN single point, 2 runs (14 atoms): 12 s (40 k-points, spin-polarised) and 14 s (135 k-points, light settings) on 4 vCPUs (AMD EPYC).", "r²SCAN single point, 3 runs (14 atoms): from 8 s to 12 s (both of those: 135 k-points, spin-polarised, light settings) on 16 vCPUs (AMD EPYC), summing to 31 s.", "r²SCAN relaxation, 2 runs (14 atoms): 13 s (135 k-points, 6 steps) and 15 s (400 k-points, 3 steps) on 16 vCPUs (AMD EPYC).", "r²SCAN single point with band energies (14 atoms, 160 k-points, bands at 161 k-points): 17 s on 16 vCPUs (AMD EPYC).", "Together these used 23 vCPU-minutes."]}}